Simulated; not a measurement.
{"material": "amorphous Si₂N₂O", "defect": "interstitial Cl", "method": "These results are calculated by density functional theory, in the hybrid HSE06 unless a key names another functional. The film is modelled by 6 periodic cells, with no surface, which were chosen from 32 for a low energy, a wide gap and few dangling bonds. First the learned potential PET-MAD-S 1.6 quenched 1 from the melt at about 60 K/ps, with springs to keep hot anions from pairing; learned NEP potentials quenched 5 from the melt at about 4 K/ps and a chosen density, with springs against gas molecules, and the learned PET-MAD-S 1.6 annealed those. r²SCAN then aged each by keeping whichever of over 100 local disturbances lowered it, and r²SCAN+rVV10 relaxed it to zero stress. Plain r²SCAN then relaxed its atoms once more. Each site is a random hollow of a cell. The film only relaxes about the defect, and isn't melted or annealed with it, so an impurity that was there during growth may be bonded otherwise. The search can move the defect by a bond or more, and to another place at each charge. Our plane-wave PAW DFT code relaxed each charge at fixed volume and spin, first in r²SCAN (500 eV) from distorted starts and from the neighbouring charges' structures, and then in HSE06 (450 eV) from the best of those, at the k-point (¼, ¼, ¼), with Γ too for the band edges. Spin–orbit coupling and zero-point motion are left out. Charged cells have Kumagai and Oba's correction, and vertical levels that of Gake et al., both in our own code, with the film's dielectric constants from perturbation theory in r²SCAN, at Γ in one to three of its cells.", "known_error": "In our tests, mostly on vacancies, H and main-group guests in oxides and nitrides, a site's thermodynamic level in HSE06 moved by 0.05 eV in VASP at the same structures (root mean square), by 0.2 in a cell four times as large, and by 0.2 with 60% more starts, which moved a mean of six sites by 0.1. Most hardly moved, and a few by 1 eV or more. Those starts moved HSE06's vertical levels by 0.4 eV, and formation energies in both HSE06 and r²SCAN by 0.2, apart from two sites in Si₃N₄. Where we compared them, HSE06's gaps of such cells lay from about 1.5 eV under measured ones (SiO₂ and AlN) to about 1 over (Nb₂O₅), so whether a level near an edge is in a real film's gap isn't settled.", "check_against_measurements": "We found no measured level of an identified defect in an amorphous nitride. In HSE06, eleven vertical levels in amorphous oxides were 0.9 eV from measured absorption, photoemission and detrapping energies (root mean square), which misses our bar of 0.6, though an absorption also has the attraction that these leave out. The error in a change was 1.2 eV, against 2.1 for predicting none. HSE06's thermodynamic levels in two silicate glasses failed against redox potentials in melts: under 80% of pairs were in order, and changes were worse than predicting none. A melt compensates each charge and these cells don't, and the errors follow the defect's charge, by about 1 eV for each unit.", "definitions": "A level is the Fermi level at which two relaxed charges are equal in energy, whatever barrier lies between them. A vertical level keeps the atoms of its first charge, and has no attraction between electron and hole. Each method's edges are its own highest filled and lowest empty levels of the same cell with nothing added. They can be tail states, and they and the film's own traps can lie on the miscoordinated atoms that a fast quench leaves. U is the level at which a charge gains an electron less that at which it loses one. It is given only at sites where every carrier is on or beside the defect, so its mean needn't be the difference of the mean levels. A carrier counts as spread if under about half of it lies in a sphere of 15 atoms' volume. So small a cell can't hold a shallow, hydrogen-like state. A state with no unpaired electron is spin-restricted. Each method has its own state of each charge, which is the lowest that it found, except that one with a spread carrier has to be 0.7 eV lower to count, and one with a carrier trapped elsewhere 0.5 eV. Charges that weren't tried can be lower, as the film itself can trap further carriers. A bond is any contact within 0.45 Å of the covalent radii's sum that no third atom bridges at over 80°. Formation energies have the Fermi level at the method's own valence edge, and exchange atoms with Cl₂ molecules. They leave out what the glass itself gained, where undoing the defect shows a gain.", "charges_tried": ["+1", "0", "−1"], "sites": 6, "levels": [{"charges": "+1/0", "above_valence_edge_in_hse06_ev": {"mean": 1.16, "standard_deviation": 0.79, "sites": 6}, "below_conduction_edge_in_hse06_ev": {"mean": 3.52, "standard_deviation": 0.7, "sites": 6}, "above_valence_edge_by_site_in_hse06_ev": [1.36, 1.35, 0.23, 0.91, 2.5, 0.61], "above_valence_edge_in_r2scan_ev": {"mean": 0.31, "standard_deviation": 0.8, "sites": 6}}, {"charges": "0/−1", "above_valence_edge_in_hse06_ev": {"mean": 0.95, "standard_deviation": 0.59, "sites": 6}, "below_conduction_edge_in_hse06_ev": {"mean": 3.74, "standard_deviation": 0.65, "sites": 6}, "above_valence_edge_by_site_in_hse06_ev": [0.58, 1.99, 0.34, 0.62, 1.1, 1.05], "above_valence_edge_in_r2scan_ev": {"mean": 0.43, "standard_deviation": 0.56, "sites": 6}}, {"charges": "+1/−1", "above_valence_edge_in_hse06_ev": {"mean": 1.05, "standard_deviation": 0.58, "sites": 6}, "below_conduction_edge_in_hse06_ev": {"mean": 3.63, "standard_deviation": 0.55, "sites": 6}, "above_valence_edge_by_site_in_hse06_ev": [0.97, 1.67, 0.29, 0.77, 1.8, 0.83], "above_valence_edge_in_r2scan_ev": {"mean": 0.37, "standard_deviation": 0.56, "sites": 6}}], "vertical_levels": [{"from_charge": "+1", "to_charge": "0", "above_valence_edge_in_hse06_ev": {"mean": 3.87, "standard_deviation": 0.61, "sites": 5}, "below_conduction_edge_in_hse06_ev": {"mean": 0.81, "standard_deviation": 0.51, "sites": 5}, "above_valence_edge_by_site_in_hse06_ev": [3.85, 4.01, 2.86, 4.21, null, 4.44], "notes_on_hse06": ["At 1 of the 6 sites there is no value, as a carrier lay away from the defect, the orbital nearest the gap wasn't the defect's, the changed state wasn't found on it, or a calculation failed. The mean leaves such sites out."]}, {"from_charge": "0", "to_charge": "+1", "above_valence_edge_in_hse06_ev": {"mean": -0.82, "sites": 1}, "below_conduction_edge_in_hse06_ev": {"mean": 5.53, "sites": 1}, "above_valence_edge_by_site_in_hse06_ev": [null, null, null, null, -0.82, null], "notes_on_hse06": ["At 5 of the 6 sites there is no value, as a carrier lay away from the defect, the orbital nearest the gap wasn't the defect's, the changed state wasn't found on it, or a calculation failed. The mean leaves such sites out.", "At 1 of the 6 sites it lies within the valence band."]}, {"from_charge": "0", "to_charge": "−1", "above_valence_edge_in_hse06_ev": {"mean": 2.51, "standard_deviation": 0.64, "sites": 6}, "below_conduction_edge_in_hse06_ev": {"mean": 2.18, "standard_deviation": 0.59, "sites": 6}, "above_valence_edge_by_site_in_hse06_ev": [2.99, 3.22, 1.92, 1.6, 2.9, 2.41]}, {"from_charge": "−1", "to_charge": "0", "above_valence_edge_in_hse06_ev": {"mean": 0.88, "sites": 1}, "below_conduction_edge_in_hse06_ev": {"mean": 3.75, "sites": 1}, "above_valence_edge_by_site_in_hse06_ev": [null, 0.88, null, null, null, null], "notes_on_hse06": ["At 5 of the 6 sites there is no value, as a carrier lay away from the defect, the orbital nearest the gap wasn't the defect's, the changed state wasn't found on it, or a calculation failed. The mean leaves such sites out."]}], "u_by_charge_in_hse06_ev": {"0": {"mean": -0.21, "standard_deviation": 0.77, "sites": 6}}, "states_in_hse06": [{"charge": "+1", "sites_by_where_its_carriers_lie": {"on or beside the defect": 6}, "sites_where_it_is_the_lowest_of_the_charges_tried_somewhere_in_the_gap": 6, "sites_by_unpaired_electrons": {"0": 6}, "sites_with_a_new_bond_between_anions": {"Cl–N": 6}, "bonds_of_the_added_Cl": {"N": {"mean_number": 1.0, "mean_length_angstrom": 1.74}, "Si": {"mean_number": 0.3, "mean_length_angstrom": 2.25}}, "formation_energy_in_hse06_ev": {"mean": 0.84, "standard_deviation": 1.61, "sites": 6}, "formation_energy_in_r2scan_ev": {"mean": 1.32, "standard_deviation": 1.59, "sites": 6}}, {"charge": "0", "sites_by_where_its_carriers_lie": {"on or beside the defect": 6}, "sites_where_it_is_the_lowest_of_the_charges_tried_somewhere_in_the_gap": 3, "sites_by_unpaired_electrons": {"1": 6}, "sites_by_element_with_most_spin": {"N": 6}, "spin_on_the_added_Cl_where_the_state_has_unpaired_electrons": {"mean": 0.25, "standard_deviation": 0.07, "sites": 6}, "bonds_of_the_added_Cl": {"Si": {"mean_number": 1.2, "mean_length_angstrom": 2.2}}, "formation_energy_in_hse06_ev": {"mean": 2.0, "standard_deviation": 1.0, "sites": 6}, "formation_energy_in_r2scan_ev": {"mean": 1.62, "standard_deviation": 1.06, "sites": 6}}, {"charge": "−1", "sites_where_it_is_the_lowest_of_the_charges_tried_somewhere_in_the_gap": 6, "sites_by_unpaired_electrons": {"0": 6}, "bonds_of_the_added_Cl": {"Si": {"mean_number": 1.2, "mean_length_angstrom": 2.15}}, "formation_energy_in_hse06_ev": {"mean": 2.95, "standard_deviation": 0.76, "sites": 6}, "formation_energy_in_r2scan_ev": {"mean": 2.05, "standard_deviation": 0.82, "sites": 6}}], "film": {"cells": 6, "atoms_in_a_cell": {"N": 44, "O": 22, "Si": 44}, "atoms_of_all_its_cells_by_number_of_bonds_in_r2scan": {"N": {"2": 3, "3": 257, "4": 4}, "O": {"2": 128, "3": 4}, "Si": {"4": 259, "5": 5}}, "density_in_r2scan_rvv10_g_per_cm3": 2.84, "static_dielectric_constant_in_r2scan": 6.31, "electronic_dielectric_constant_in_r2scan": 3.33, "gap_in_hse06_ev": 4.68, "gap_in_r2scan_ev": 3.73, "cells_found_to_trap_one_hole_stably_with_nothing_added_in_hse06": "6 of 6", "level_of_that_hole_above_valence_edge_in_hse06_ev": {"mean": 0.44, "standard_deviation": 0.3, "sites": 6}, "cells_found_to_trap_one_electron_stably_with_nothing_added_in_hse06": "6 of 6", "level_of_that_electron_above_valence_edge_in_hse06_ev": {"mean": 3.75, "standard_deviation": 0.5, "sites": 6}}, "run_times": ["a batch of r²SCAN relaxations in our DFT code, 76 runs (110 to 111 atoms): 11 to 872 s each on 16 vCPUs (AMD EPYC).", "a batch of r²SCAN single points in our DFT code, 6 runs (110 atoms): 8 to 13 s each on 16 vCPUs (AMD EPYC).", "a batch of HSE06 relaxations in our DFT code, 31 runs (2 to 111 atoms): 10 to 453 s each on 16 vCPUs (AMD EPYC).", "a batch of HSE06 single points in our DFT code, 12 runs (110 to 111 atoms): 23 to 367 s each on 16 vCPUs (AMD EPYC)."]}